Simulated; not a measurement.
{"formula": "ZnNi2TeO6", "space_group": "Pnnm", "property": "electronic permittivity and Born charges", "method": {"name": "HSE06 perturbation theory, with the ions held, on the structure from r²SCAN+U (U = 2.4 eV on Ni), in its magnetic order", "program": "dft", "known_error": "In our tests of HSE06 on 15 magnetic insulators, beside four in which it gave no value or didn't finish, the electronic permittivity was typically 6% from the measured one, and no crystal's mean error was much over 10%, except in two compounds of Eu, whose values were 20 and 51% too high."}, "notes": ["The indices and the reflectance, at normal incidence, hold well below the gap and above the vibrations, and the polarisability is by Clausius and Mossotti's relation. A single permittivity is a mean over directions, and the single index and the reflectance follow from the mean electronic permittivity. The principal indices are listed lowest first, and the birefringence is their spread.", "Tensors have x along a and y in the plane of a and b, and a Born tensor is that of the atom at its site's listed position, with a row for each direction of the field. An element's sites are numbered in the structure's order.", "The values leave out spin–orbit coupling.", "The remaining notes are on the crystal's structure and ground state.", "In our tests on oxides of divalent Mn or Ni, the gap in r²SCAN with a U was mostly too narrow, by up to 1.8 eV.", "r²SCAN+U can choose the wrong magnetic order, or give one to a crystal that really has none."], "caution": "Some of these results are doubtful; see the notes after them.", "structure": {"cell": {"a": 5.034, "b": 5.146, "c": 8.424}, "sites": [["Zn", "2a", 0, 0, 0], ["Ni", "4f", 0, 0.5, 0.3], ["Te", "2b", 0, 0, 0.5], ["O", "4g", 0.3094, 0.1757, 0], ["O", "8h", 0.2222, 0.1661, 0.3421]], "relaxed_in": "r²SCAN+U (U = 2.4 eV on Ni)", "starting_structure": "a calculated one from the Alexandria database"}, "values": {"electronic_permittivity": 4.07, "refractive_index": 2.02, "principal_refractive_indices": [1.993, 1.996, 2.066], "birefringence": 0.074, "reflectance_below_the_gap": 0.114, "electronic_polarisability_Å3_per_formula_unit": 13.2, "electronic_permittivity_tensor": [[3.98, 0, 0], [0, 4.27, 0], [0, 0, 3.97]], "born_charges_e": [{"site": "Zn", "mean": 2.37, "tensor": [[2.83, -0.2, 0], [0.05, 2.43, 0], [0, 0, 1.86]]}, {"site": "Ni", "mean": 2.1, "tensor": [[1.93, 0.17, 0], [0.01, 2.16, 0], [0, 0, 2.22]]}, {"site": "Te", "mean": 5.19, "tensor": [[4.63, -0.02, 0], [0.13, 5.95, 0], [0, 0, 4.97]]}, {"site": "O1", "mean": -2.05, "tensor": [[-1.93, -0.52, 0], [-0.47, -2.43, 0], [0, 0, -1.79]]}, {"site": "O2", "mean": -1.91, "tensor": [[-1.87, 0, 0.43], [0, -1.96, 0.1], [0.42, 0.11, -1.92]]}]}, "ground_state": {"method": "r²SCAN+U", "program": "dft", "energy_above_hull_meV_per_atom": 58, "magnetic_order": "antiferromagnetic"}, "notes_on_the_results": {"notes": ["The structure's stability wasn't tested in HSE06. In r²SCAN+U a vibration at Γ is imaginary, at 131i cm⁻¹."]}, "run_times": {"this_property": ["HSE06 single point (20 atoms, 24 k-points, spin-polarised): 47 s on 16 vCPUs (AMD EPYC).", "HSE06 DFPT permittivity and Born charges with their ground state (20 atoms, 24 k-points, further k-points of its own for the field's response, spin-polarised): 5.9 min on 32 vCPUs (AMD EPYC).", "Together these used 3.3 vCPU-hours."]}}